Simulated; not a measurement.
{"formula": "CsCrSnSe4", "space_group": "Pm", "property": "magnetic ordering temperature, exchange couplings and magnons", "method": {"name": "r²SCAN+rVV10 fit to collinear orders' energies, with a classical Monte Carlo", "program": "The DFT code and UppASD 6.0.2", "known_error": "On insulators in our tests, it came within a quarter of the measured ordering temperature for 8 of 17, and was mostly too high."}, "notes": ["The couplings are from the energies of collinear orders, with the relaxed crystal held. 16 runs were made, in cells of up to 28 atoms. The k-meshes have 24 to 48 points.", "The Curie–Weiss temperature is much rougher than an ordering temperature, and can have the wrong sign where couplings compete.", "A coupling's neighbours are the number of such pairs that an atom of its first site has, on average.", "With the same couplings, quantum spins S would have mean-field and Curie–Weiss temperatures (S + 1)/S times as large as these classical ones.", "For Cr, Mn, Fe and Ni, r²SCAN's couplings are about 1.2 to 2.2 times too strong (judging by Alaei et al., arXiv:2504.15764). Classical spins order too low, which partly hides that in the temperature.", "The values leave out spin–orbit coupling.", "The remaining notes are on the crystal's structure and ground state.", "Without a U, the gap in r²SCAN+rVV10 of a compound with moments on an open d shell can be several times too narrow.", "r²SCAN+rVV10 can choose the wrong magnetic order, or give one to a crystal that really has none."], "caution": "Some of these results are doubtful; see the notes after them.", "values": {"neel_temperature_K": 87, "mean_field_temperature_K": 204, "curie_weiss_temperature_K": 27, "model_keeps_the_order": true, "magnon_bandwidth_meV": 58, "fastest_magnon_speed_km_per_s": 15, "mean_spins_with_what_they_induce_μB": {"Cr": 3.0}, "chief_couplings": [{"pair": "Cr–Cr", "distance_Å": 3.85, "neighbours": 2, "spins": "parallel", "J_meV": 16.0}, {"pair": "Cr–Cr", "distance_Å": 6.48, "neighbours": 2, "spins": "opposed", "J_meV": -8.2}, {"pair": "Cr–Cr", "distance_Å": 7.54, "neighbours": 4, "spins": "opposed", "J_meV": -1.7}, {"pair": "Cr–Cr", "distance_Å": 7.69, "neighbours": 2, "spins": "parallel", "J_meV": -1.1}]}, "structure": {"cell": {"a": 6.485, "b": 3.845, "c": 8.824, "beta": 105.09}, "sites": [["Cs", "1a", 0, 0, 0], ["Cr", "1a", 0.1329, 0, 0.5044], ["Sn", "1b", 0.6348, 0.5, 0.5051], ["Se", "1a", 0.5135, 0, 0.6816], ["Se", "1a", 0.7506, 0, 0.3272], ["Se", "1b", 0.0431, 0.5, 0.6699], ["Se", "1b", 0.2276, 0.5, 0.3403]], "relaxed_in": "r²SCAN+rVV10", "starting_structure": "a calculated one, made by putting other elements into a structure from the Materials Project or the Crystallography Open Database and relaxing it with the learned potential PET-OMat"}, "ground_state": {"method": "r²SCAN+rVV10", "program": "dft", "energy_above_hull_meV_per_atom": 0, "magnetic_order": "antiferromagnetic"}, "notes_on_the_results": {"notes": ["They are fitted to E = −Σ J e·e over pairs of unit vectors, so a positive J favours parallel spins. There are 5 couplings, out to 8.8 Å, which take in those of longer bonds. Of the couplings, 1 is too small to tell from none, and taken as none. The fit misses the energies by 0.33 meV per spin, where those energies span 49 meV per spin.", "All of one atom's couplings add up to: Cr +52.8 meV. In such a sum each counts as positive where it favours this order. In the model, parallel spins lie 23 meV per spin above this order, with the structure held.", "In the model this order is stable against every small turn, so no spiral, canting or other order lies lower.", "In one direction its order has next to no stiffness, since its layers or chains are hardly coupled or since couplings cancel, and a lone layer or chain of such spins never quite orders. So the Monte Carlo's figure is only an estimate: the temperature at which the order spreads across the finite sample that was simulated, or across one of its layers. Whether and where the real crystal orders would depend on its anisotropy and on quantum fluctuations, which are left out.", "The magnons are from linear spin-wave theory without anisotropy. The long waves' speed in the slowest direction couldn't be settled."]}, "run_times": {"this_property": ["r²SCAN+rVV10 single point, 16 runs (spin-polarised): from 9 s (14 atoms, 48 k-points) to 53 s (28 atoms, 24 k-points) on 16 vCPUs, summing to 5.3 min.", "UppASD, classical Heisenberg Monte Carlo temperature scan with the model's ground state and spin waves (2 spins and 10 couplings per cell, supercells of some thousands of spins): 38 s on 16 vCPUs (AMD EPYC).", "Together these used 95 vCPU-minutes."]}}